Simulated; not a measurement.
{"formula": "NiP2", "space_group": "C2/c", "property": "the paramagnet's gap, local moments and mass enhancement, from its d electrons' repulsion", "method": {"name": "DFT+DMFT, starting from the crystal as relaxed in r²SCAN", "program": "w2dynamics 1.1.5; Quantum ESPRESSO 7.5; TRIQS 4.0.2", "settings": {"double_counting": "fixed", "bands": "pbesol", "kelvin": 600, "anion_u": true}, "run_in": "PBEsol+DMFT at 600 K with a fixed double counting", "by_quantity": ["band gap: PBEsol+DMFT at 600 K with a fixed double counting, paramagnetic"], "in_general": "Dynamical mean-field theory solves open d shells' density–density repulsion by quantum Monte Carlo, without magnetic order, spin–orbit coupling or correlations between atoms. It starts from DFT, with a fixed U lowering anions' p levels. U is from linear response (±0.5 eV), and J 70% of the atom's. Gaps are mostly within 1 eV of measurement (Fe₂O₃'s is nearly doubled), γ within about threefold. Some Mott insulators stay metallic. This calculation starts from PBEsol's bands. In our tests its gaps on r²SCAN's and PBEsol's bands differed by up to about 0.8 eV, either way. On r²SCAN's its γ was lower in 9 of 10 metals, typically by 15%, and so further below measurement in 8. On r²SCAN's bands over a third of the high-spin oxides of Mn, Fe and Co didn't settle, and so got no values. On PBEsol's, the fluoride MnF₂'s gap is 2 to 4 eV too narrow. Quantum ESPRESSO gives the bands and U. TRIQS gives the orbitals and lattice sums, and w2dynamics the Monte Carlo, which TRIQS repeats. Our own scripts run the loop, fit the self-energy, and derive gaps, masses and γ.", "caveats": ["A broad band may give none, though it holds many states. The gap is found from a self-energy that is continued from imaginary frequencies, so gaps that differ by under about 0.4 eV may differ only by noise.", "Hund's coupling, the double counting and the use of a U on anions were chosen here to suit measured gaps, masses and heat capacities, perhaps including this crystal's."]}, "notes": ["DFT+DMFT of the paramagnet at 600 K, by w2dynamics and TRIQS on Quantum ESPRESSO's PBEsol bands without spin. The p levels are lowered by a fixed U, from linear response in other compounds: 2 eV on P. The d shells have U from linear response and J at 70% of the free atom's: 9.6 and 0.93 eV for Ni. The double counting is fixed at the bands' own d counts, which holds the shells near those, in place of the density's feedback."], "values": {"paramagnet's_state_by_DMFT_(insulator_semimetal_bad_metal_damped_metal_or_Fermi_liquid)": "insulator", "paramagnet's_gap_by_DMFT_in_eV": 0.4, "magnetic_ions'_share_of_the_states_at_the_poorer_edge_of_the_gap_by_DMFT_taken_as_0_if_there_is_no_gap_or_a_wide_band_sets_it_in_%": 0, "mass_enhancement_by_DMFT": null, "electronic_heat_capacity_coefficient_γ_by_DMFT_per_formula_unit_in_mJ/(mol_K²)": null, "paramagnet's_largest_lasting_local_moment_along_one_axis_by_DMFT_in_μB": 0.0, "largest_instantaneous_local_moment_along_one_axis_by_DMFT_in_μB": 0.96}, "structure": {"cell": {"a": 6.472, "b": 5.574, "c": 5.596, "beta": 119.16}, "sites": [["Ni", "4c", 0.25, 0.25, 0], ["P", "8f", 0.1953, 0.115, 0.3332]], "relaxed_in": "r²SCAN", "starting_structure": "a measured one from the Crystallography Open Database"}, "notes_on_the_results": {"notes": ["The paramagnet is an insulator, with a gap of 0.4 eV, where the bands have a gap of 0.3 eV. In their nearest 0.5 eV, the main bodies of states are 69% Ni d on the filled side and 31% Ni d on the empty one. They begin 0.3 eV further apart than the gap's edges, so the few states that set it may be of another kind.", "Ni's d shell holds 9.01 electrons with its share of the bonds (8.93 in the bands), and that number fluctuates by ±0.64. Electrons in each orbital (x and y lie about along the site's four shortest bonds): dx²−y² 1.41; dxy 1.87; dyz 1.92; dxz 1.92; dz² 1.89.", "Ni's moment is 0.96 μB at any instant, as a root mean square along one axis, and 0.01 μB of that lasts rather than being screened. Its d states peak at about −1.4 eV from the middle of the gap. Peaks that lie over 1 eV away are rough, and may merge. A broad band may give none, though it holds many states. The gap is found from a self-energy that is continued from imaginary frequencies, so gaps that differ by under about 0.4 eV may differ only by noise."], "on_the_method": {"caveats": ["In their nearest 0.5 eV, the main bodies of states are 69% Ni d on the filled side and 31% Ni d on the empty one. They begin 0.3 eV further apart than the gap's edges, so the few states that set it may be of another kind."]}}, "run_times": {"this_calculation": ["Quantum ESPRESSO, DFPT@PBEsol linear-response Hubbard U with its ground state (6 atoms, 1 perturbed atom, coarse k- and q-meshes): 7.3 min on 16 vCPUs (AMD EPYC)."]}}